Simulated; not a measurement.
{"formula": "Au8Zn2Sn", "space_group": "C2/m", "property": "relaxed structure and formation energy", "method": {"name": "r²SCAN", "program": "dft", "known_error": "On alloys and other crystals with few anions or none in our tests, it missed measured formation enthalpies by 0.05 eV per atom and volumes by 1.5% on average. Its competing phases and elements may have used any of our builds. Put on one zero, their energies agreed within 0.13 meV per atom in nine of ten, but about one magnetic run in fifty ended in another state."}, "notes": ["A learned potential took the relaxation's first steps, and DFT finished it. No distortion of lower symmetry was looked for, except any that an order of spins or orbitals brings, so the crystal may be unstable against one.", "The values with spin–orbit coupling rest on a further run, with no atom moved. All the others leave it out.", "The hull is built from a list of measured and predicted phases of these elements, in the same method. Most of those were relaxed by a learned potential and then loosely by DFT, which in a few left the potential's cell as it was.", "In our tests the cohesive energies of 22 transition metals missed by 0.4 eV per atom on average, and a compound carries its elements' errors in proportion.", "The states at the Fermi level are averaged over about 0.1 eV.", "A label such as Au1 counts that element's sites, in the structure's order.", "The formation energy is relative to fcc Au, hcp Zn and grey Sn.", "Our list of phases has no other structure of this formula, so none was compared.", "r²SCAN puts grey tin, the reference for Sn, about 0.1 eV per atom too far below white tin, the metal (against the real difference in Mehl et al., arXiv:2010.07168). So a metal's formation energy can be about 0.1 eV too high for each Sn atom, as our fit to measured intermetallics also finds, with a wide scatter. That changes its energy above the hull only where elemental Sn is a competing phase."], "structure": {"cell": {"a": 15.04, "b": 3.985, "c": 6.727, "beta": 106.22}, "sites": [["Au", "4i", 0.1035, 0, 0.4705], ["Au", "4i", 0.1759, 0, 0.9331], ["Au", "4i", 0.3326, 0, 0.7523], ["Au", "4i", 0.4637, 0, 0.2769], ["Zn", "4i", 0.2895, 0, 0.33], ["Sn", "2a", 0, 0, 0]], "relaxed_in": "r²SCAN", "before_relaxation": {"source": "a calculated one from the Alexandria database", "space_group": "C2/m", "cell": {"a": 14.997, "b": 4.081, "c": 6.759, "beta": 105.79}, "sites": [["Au", "4i", 0.1048, 0, 0.472], ["Au", "4i", 0.1781, 0, 0.9273], ["Au", "4i", 0.3412, 0, 0.7673], ["Au", "4i", 0.4602, 0, 0.2784], ["Zn", "4i", 0.2829, 0, 0.3385], ["Sn", "2a", 0, 0, 0]]}}, "values": {"formation_energy_eV_per_atom": -0.1, "energy_above_hull_meV_per_atom": 32, "cohesive_energy_eV_per_atom": 3.15, "band_gap_eV": 0.0, "states_at_fermi_level_per_eV_per_atom": 0.23, "unenhanced_sommerfeld_coefficient_mJ_per_K2_per_mol_of_atoms": 0.55, "density_g_per_cm3": 15.66, "volume_Å3_per_atom": 17.6, "magnetic_order": "none", "formation_energy_with_spin_orbit_eV_per_atom": -0.099, "band_gap_with_spin_orbit_eV": 0.0, "states_at_fermi_level_with_spin_orbit_per_eV_per_atom": 0.24, "dimensions_of_bonding": 3, "is_polar": false, "nearest_neighbours_Å": {"Au–Zn": 2.66, "Au–Sn": 2.8}, "neighbours": {"Au1": "3 Zn (2 at 2.67 and 1 at 3.19 Å), 8 Au at 2.82 to 3.25 Å and 1 Sn at 3.11 Å", "Au2": "3 Zn (1 at 2.74 and 2 at 2.81 Å), 1 Sn at 2.80 Å and 8 Au at 2.93 to 3.00 Å [cuboctahedron]", "Au3": "3 Zn (2 at 2.66 and 1 at 2.73 Å), 8 Au at 2.82 to 3.53 Å and 2 Sn at 3.28 Å", "Au4": "1 Zn at 2.74 Å, 2 Sn at 2.88 Å and 9 Au (8 at 2.89 to 3.12 and 1 at 3.53 Å)", "Zn": "10 Au (9 at 2.66 to 2.81 and 1 at 3.19 Å)", "Sn": "12 Au at 2.80 to 3.28 Å [distorted cuboctahedron]"}, "shortest_distances_of_other_pairs_Å": {"Zn–Zn": 3.48, "Sn–Sn": 3.99}, "lowest_mixture_of_other_formulas": [{"formula": "Au3Zn", "space_group": "Cmce", "share_of_atoms": 0.727, "formation_energy_eV_per_atom": -0.149, "structure_is_from": "the Materials Project"}, {"formula": "AuSn", "space_group": "P6_3/mmc", "share_of_atoms": 0.182, "formation_energy_eV_per_atom": -0.13, "structure_is_from": "the Materials Project"}, {"formula": "Au", "share_of_atoms": 0.091}], "energy_above_that_mixture_meV_per_atom": 32}, "notes_on_the_results": {"notes": ["The relaxed crystal is itself among the listed phases, one from Alexandria.", "No lower state came from starting with parallel spins."]}, "run_times": {"relaxation_and_ground_state": ["The learned potential PET-MAD, first guess at the structure, which DFT may not use (11 atoms): 13 s on 4 vCPUs (AMD EPYC).", "r²SCAN single point, 2 runs (11 atoms): 29 s (200 k-points, light settings) and 30 s (60 k-points, spin-polarised) on 4 vCPUs (Intel Xeon).", "r²SCAN single point, 3 runs (11 atoms): from 9 s (450 k-points) to 26 s (200 k-points, spin-polarised, light settings) on 16 vCPUs, summing to 51 s.", "r²SCAN relaxation, 2 runs (11 atoms): 26 s (225 k-points, 9 steps) and 42 s (450 k-points, 6 steps) on 16 vCPUs (Intel Xeon).", "r²SCAN single point with band energies (11 atoms, 240 k-points, bands at 333 k-points): 18 s on 16 vCPUs (Intel Xeon).", "r²SCAN single point with density of states (11 atoms, 135 k-points, 1,080-point k-mesh for the density of states): 18 s on 16 vCPUs (Intel Xeon).", "r²SCAN+SOC single point with density of states (11 atoms, 135 k-points, 1,080-point k-mesh for the density of states): 81 s on 16 vCPUs (Intel Xeon).", "Together these used 68 vCPU-minutes."]}}